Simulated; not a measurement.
{"formula": "KBeAmF6", "space_group": "P2_1/m", "property": "refractive index and optical absorption", "method": {"name": "r²SCAN by independent particles, moved to HSE06's gap, without excitons, local fields, phonons or spin–orbit coupling", "program": "dft", "known_error": "We have no test on magnets, and in our tests on 54 other crystals with direct gaps over 1.2 eV, it missed the refractive index measured below the gap by 3% on average."}, "notes": ["Spin–orbit coupling, which is left out, splits a partly filled f shell, and may change the gap and this spectrum markedly.", "The onsets share the error of HSE06's gap. We have no test on such magnets, and in our tests on four magnetic dioxides of actinides HSE06 missed the measured gap by 0.3 eV on average.", "Coordinates of k are in the reciprocal axes of the conventional cell.", "The remaining notes are on the crystal's structure and ground state.", "Nearly all the compounds of Am from which the hull is built are copies of like elements' compounds, so a missing competing phase is likelier than usual.", "A partly filled 5f shell has several states in r²SCAN, and a calculation can end in one that is up to 0.1 eV per atom above the lowest, with another gap and another ranking of the magnetic orders. In our tests against measurement, r²SCAN bound trivalent americium too weakly, by about 0.8 eV for each Am atom, and tetravalent by 0.4. So it can make americium divalent where it really isn't.", "The ground state's moments on americium are the spins alone, without the orbital moments that spin–orbit coupling brings. In trivalent americium, the usual kind, the orbital moment cancels the spin, so americium may really have no moment.", "r²SCAN puts the filled 5f levels of americium too high and the empty ones too low, so the real gap may be much wider than r²SCAN's, as it was by 1.5 to 2 eV in our tests of three dioxides.", "With spin–orbit coupling a gap in r²SCAN is usually too narrow, so it needn't be nearer the real one than the gap without.", "r²SCAN can choose the wrong magnetic order, or give one to a crystal that really has none."], "caution": "Some of these results are doubtful; see the notes after them.", "values": {"refractive_index_at_long_wavelengths": 1.47, "electronic_permittivity": 2.15, "refractive_index_at_589_nm": 1.47, "refractive_index_at_589_nm_by_polarisation": {"at 52° from a": 1.47, "at 29° from c": 1.47, "along b": 1.48}, "birefringence_at_long_wavelengths": 0.013, "birefringence_at_589_nm": 0.013, "abbe_number": 100, "onset_of_direct_absorption_at_1_per_μm_eV": 7.13, "onset_above_band_gap_eV": 3.3, "onset_of_direct_absorption_at_10_per_μm_eV": 7.66, "direct_absorption_at_589_nm_per_μm": 0, "efficiency_of_an_ideal_solar_cell_0.5_μm_thick_by_direct_absorption_percent": 0.0}, "structure": {"cell": {"a": 6.339, "b": 6.056, "c": 7.141, "beta": 112.2}, "sites": [["K", "2e", 0.0679, 0.25, 0.2079], ["Be", "2e", 0.7634, 0.25, 0.5291], ["Am", "2e", 0.3858, 0.25, 0.8174], ["F", "2e", 0.5369, 0.25, 0.5608], ["F", "2e", 0.9696, 0.25, 0.7343], ["F", "4f", 0.2229, 0.5456, 0.5963], ["F", "4f", 0.3094, 0.5028, 0.0374]], "relaxed_in": "r²SCAN", "starting_structure": "a guess, made by putting other elements into another crystal's structure, with its cell estimated from like compounds, by learned potentials and a fit to DFT's volumes"}, "ground_state": {"method": "r²SCAN", "program": "dft", "energy_above_hull_meV_per_atom": 10, "magnetic_order": "antiferromagnetic"}, "notes_on_the_results": {"notes": ["Every transition is moved up by 2.92 eV, which makes the least direct gap 3.83 eV, as in HSE06. That is also its band gap.", "The transition across r²SCAN's least direct gap, at the zone-boundary point k = (0.5, 0.5, −0.5), is forbidden or nearly so: its Kane energy 2|p|²/m is under 0.01 eV. No transition at that point up to 3.0 eV higher has a mean Kane energy of 1 eV.", "Direct absorption that is under 1 per μm, but can still matter in a thick piece, begins at the least direct gap of 3.83 eV.", "Some polarisation reaches 1 per μm at 4.43 eV, and each has done so by 7.15 eV. But they don't all reach it at once until 7.48 eV.", "Up to 11 eV, the mean ε₂, smoothed by 0.1 eV, has peaks of 0.60 at 8.2 eV, 0.44 at 8.9 eV, 0.77 at 10.0 eV and 0.75 at 10.5 eV.", "The shift exceeds the gap that it corrects, so the strength of the absorption near the edge is uncertain. Where that absorption is strong, the index is uncertain too, even at long wavelengths. In a magnet one shift for all transitions is crude, and those within an ion's own shell, which colour many such crystals, are missing. With Am, spin–orbit coupling could lower the edge by anything from almost nothing to about 1.2 eV, and no value from this spectrum is corrected for that. If p, d or f levels of Am form a band edge, spin–orbit coupling mixes them, which can brighten a weak or forbidden transition, though not one that parity forbids, and can shrink the spread between polarisations. r²SCAN misplaces the f levels of Am, so the transitions from or to them are unreliable."]}, "run_times": {"this_property": ["HSE06 single point with band energies, 2 runs (18 atoms, 30 k-points, bands at 9 k-points, spin-polarised): 6.4 to 6.8 min each on 16 vCPUs (Intel Xeon).", "PBEsol+U single point, 2 runs (18 atoms, 12 k-points, spin-polarised): 23 to 24 s each on 4 vCPUs (Intel Xeon).", "PBEsol+U search for the lowest filling of the orbitals (18 atoms, 12 k-points, spin-polarised, light settings): 1.9 min on 4 vCPUs (Intel Xeon).", "r²SCAN single point with independent-particle optics, 2 runs (18 atoms, 150 k-points, spin-polarised): 75 s (1 k-point for the optics, 48 empty bands) and 11 min (79 empty bands, k·p interpolation between the k-points) on 16 vCPUs (Intel Xeon).", "Together these used 6.9 vCPU-hours."]}}